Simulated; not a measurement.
{"formula": "CoFe3Cr2(PO4)6", "space_group": "R3", "property": "magnetic ground state among collinear orders", "method": {"name": "r²SCAN+U (U = 2.3 eV on Co, 2.5 eV on Fe and 1 eV on Cr)", "program": "dft", "known_error": "On oxides and halides with a U in our tests, it told rightly whether a magnet has a net moment or is an antiferromagnet in 158 of 184, missed measured ordered moments by 0.3 μB on average, and gave an order to 10 of 11 that really have none. Its competing phases and elements may have used any of our builds. Put on one zero, their energies agreed within 0.13 meV per atom in nine of ten, but about one magnetic run in fifty ended in another state."}, "notes": ["The moments are spins alone, and a site's is that within a sphere whose radius is about 0.4 of its atom's shortest bond.", "A label such as Fe1 counts that element's sites, in the structure's order.", "In our tests on oxides, the gap in r²SCAN with a U missed measured ones by 0.5 eV on average, and was about as often too wide as too narrow."], "caution": "Some of these results are doubtful; see the notes after them.", "structure": {"cell": {"a": 8.548, "c": 19.955}, "sites": [["Co", "3a", 0, 0, 0.0069], ["Fe", "3a", 0, 0, 0.2133], ["Fe", "3a", 0, 0, 0.5068], ["Fe", "3a", 0, 0, 0.7141], ["Cr", "3a", 0, 0, 0.3598], ["Cr", "3a", 0, 0, 0.8615], ["P", "9b", 0.0001, 0.2992, 0.1096], ["P", "9b", 0.0001, 0.7, 0.6106], ["O", "9b", 0.0078, 0.8331, 0.2888], ["O", "9b", 0.0114, 0.8051, 0.673], ["O", "9b", 0.01, 0.1766, 0.7892], ["O", "9b", 0.0156, 0.2069, 0.1716], ["O", "9b", 0.1388, 0.6781, 0.2149], ["O", "9b", 0.1389, 0.4598, 0.7133], ["O", "9b", 0.1659, 0.4913, 0.0975], ["O", "9b", 0.1663, 0.6745, 0.599]], "relaxed_in": "r²SCAN+U (U = 2.3 eV on Co, 2.5 eV on Fe and 1 eV on Cr)", "starting_structure": "a calculated one from the Materials Project"}, "values": {"magnetic_order": "ferrimagnetic", "kind_of_order_is_decided_in_this_method": false, "net_moment_μB_per_formula_unit": 1.0, "magnetisation_T": 0.028, "site_moments_μB": {"Co": -3.02, "Fe1": 3.96, "Fe2": 3.97, "Fe3": -3.97, "Cr1": -2.51, "Cr2": 2.52, "O1": 0.05, "O2": -0.09, "O3": -0.05, "O4": 0.09, "O5": 0.09, "O6": -0.11, "O7": 0.04, "O8": -0.05}, "list_of_orders": [{"order": "the ground state's order (spins opposed in all of the Co–Cr2 pairs at 2.90 Å, all of the Cr1–Fe1 pairs at 2.92 Å, all of the Cr1–Fe2 pairs at 2.93 Å and all of the Co–Fe1 pairs at 4.12 Å)", "energy_meV_per_magnetic_atom": -19.5}, {"order": "spins opposed in all of the Co–Cr2 pairs at 2.90 Å, none of the Cr1–Fe1 pairs at 2.92 Å, none of the Cr1–Fe2 pairs at 2.93 Å and all of the Co–Fe1 pairs at 4.12 Å", "energy_meV_per_magnetic_atom": -18.9}, {"order": "spins opposed in none of the Co–Cr2 pairs at 2.90 Å, all of the Cr1–Fe1 pairs at 2.92 Å, all of the Cr1–Fe2 pairs at 2.93 Å and all of the Co–Fe1 pairs at 4.12 Å", "energy_meV_per_magnetic_atom": -18.3}, {"order": "Co and Cr opposed to Fe (spins opposed in none of the Co–Cr2 pairs at 2.90 Å, all of the Cr1–Fe1 pairs at 2.92 Å, all of the Cr1–Fe2 pairs at 2.93 Å and all of the Co–Fe1 pairs at 4.12 Å)", "energy_meV_per_magnetic_atom": -12.3}, {"order": "Co opposed to Fe and Cr (spins opposed in all of the Co–Cr2 pairs at 2.90 Å, none of the Cr1–Fe1 pairs at 2.92 Å, none of the Cr1–Fe2 pairs at 2.93 Å and all of the Co–Fe1 pairs at 4.12 Å)", "energy_meV_per_magnetic_atom": -10.7}, {"order": "Co and Fe opposed to Cr (spins opposed in all of the Co–Cr2 pairs at 2.90 Å, all of the Cr1–Fe1 pairs at 2.92 Å, all of the Cr1–Fe2 pairs at 2.93 Å and none of the Co–Fe1 pairs at 4.12 Å)", "energy_meV_per_magnetic_atom": -6.2}, {"order": "parallel spins", "energy_meV_per_magnetic_atom": 0}]}, "ground_state": {"method": "r²SCAN+U", "program": "dft", "energy_above_hull_meV_per_atom": 53}, "notes_on_the_results": {"notes": ["By their coarse meshes of k-points, the list's energies can be several meV off.", "Spins are opposed in all of the Co–Cr2 pairs at 2.90 Å and in all of the Cr1–Fe1 pairs at 2.92 Å.", "This is the lowest state found from 49 collinear starts. The list's distances and energies, per Co or Fe or Cr atom, are from rougher runs with fewer k-points, on the structure relaxed from parallel spins. With the full k-points, and relaxed only where that promised a gain, this state lies 19.5 meV per Co or Fe or Cr atom below parallel spins. Relaxing this order promised next to no gain, so its structure is the one to which the parallel start relaxed. The list leaves out further states, from −17.4 up.", "The electrons with a U may settle in several states, and this is the lowest that a search found in this cell."]}}